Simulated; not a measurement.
{"formula": "BaNb2O6", "space_group": "C222_1", "property": "piezoelectric response", "method": {"name": "r²SCAN, from the Berry phases and stresses of strained cells, the Born charges and the vibrations at Γ, at 0 K", "program": "dft", "known_error": "In our tests of r²SCAN on three crystals like wurtzite, d₃₃ was 2 to 20% from the measured one, and a soft crystal's coefficients, or those whose electrons' and atoms' parts largely cancel, can be much further off."}, "notes": ["The coefficients are the independent ones of one domain, in Voigt's notation, with x along a and y in the plane of a and b. e is for a held strain, and d for a free crystal.", "The remaining notes are on the crystal's structure and ground state.", "A real form can lie above another if it is made at high pressure or temperature. DFT can also misrank two forms, as r²SCAN puts rutile above anatase, and hcp Co above bcc.", "In a wide-gap oxide of Ti, V, Nb, Ta, Mo or W, the gap in r²SCAN is typically 0 to 15% below the measured edge of absorption, by our tests."], "structure": {"cell": {"a": 7.821, "b": 12.278, "c": 10.34}, "sites": [["Ba", "4b", 0, 0.0735, 0.25], ["Ba", "4b", 0, 0.6304, 0.25], ["Nb", "8c", 0.2285, 0.3617, 0.0722], ["Nb", "8c", 0.2319, 0.1432, 0.9228], ["O", "4a", 0.1979, 0, 0], ["O", "4a", 0.8091, 0, 0], ["O", "8c", -0.0002, 0.3799, 0.4648], ["O", "8c", -0.0021, 0.1589, 0.6145], ["O", "8c", 0.2197, 0.2009, 0.3914], ["O", "8c", 0.2148, 0.4189, 0.25], ["O", "8c", 0.2192, 0.2035, 0.1078]], "relaxed_in": "r²SCAN", "starting_structure": "a measured one from the Crystallography Open Database"}, "values": {"largest_longitudinal_e_C_per_m2": 0.15, "largest_longitudinal_d_pC_per_N": 1.5, "largest_shear_d_pC_per_N": 4.4, "size_of_hydrostatic_d_pC_per_N": 0.0, "largest_longitudinal_g_mV_m_per_N": 3.8, "largest_thickness_coupling_k2_percent": 0.0, "largest_shear_thickness_coupling_k2_percent": 0.1, "largest_clamped_film_e31f_C_per_m2": 0.23, "largest_harvesting_figure_GPa": 0.2, "e_C_per_m2": {"e14": -0.18, "e25": -0.07, "e36": -0.14}, "d_pC_per_N": {"d14": -4.4, "d25": -1.1, "d36": -2.4}, "elastic_constants_GPa": {"C11": 158, "C12": 39.4, "C13": 30.7, "C22": 227, "C23": 86.9, "C33": 202, "C44": 42.3, "C55": 59.4, "C66": 58.8}}, "ground_state": {"method": "r²SCAN", "program": "dft", "energy_above_hull_meV_per_atom": 7, "magnetic_order": "none"}, "notes_on_the_results": {"notes": ["The longitudinal e is largest in size along (x, y, z) = (0.58, 0.58, 0.58), at −0.15 C/m². Of that, −0.03 comes from the electrons with the atoms held, and −0.12 from the atoms' shifts, which follow the vibration at 239 cm⁻¹ (70% O and 29% Nb, by kinetic energy).", "A plate's most nearly longitudinal thickness vibration has a coupling k² of under 0.1%, however the plate is cut. A shear thickness vibration's k² is up to 0.1%, with the normal along (x, y, z) = (0.76, 0.00, 0.65).", "In a film that its substrate holds in the plane, the transverse coefficient e₃₁,f, which is the charge on its faces for a stretch in the plane, is up to 0.23 C/m² in size, with the film's normal along (x, y, z) = (0.83, 0.40, 0.39). The harvesting figure e₃₁,f²/ε is up to 0.2 GPa, with the normal along (x, y, z) = (0.91, 0.31, 0.29), where the film's relative permittivity is 31.0.", "In size, the largest longitudinal d is 1.5 pC/N, along (x, y, z) = (0.58, 0.58, 0.58). The largest voltage coefficient g of a plate with electrodes on its faces, which is d over the free crystal's permittivity, both along its normal, is 3.8 mV m/N, along (x, y, z) = (0.68, 0.53, 0.50). The largest shear coefficient of any cut is 4.4 pC/N in size, with the field along a, and the shear in the plane normal to the field. The crystal isn't polar, so an equal pressure on all sides gives no polarisation.", "The remaining notes are on the crystal's structure and ground state.", "The crystal lies 7 meV per atom above another structure of this formula, a measured one (COD 1534920) in space group P2_1/c."]}, "run_times": {"this_property": ["r²SCAN DFPT Γ-point phonons, permittivity and Born charges with their ground state (36 atoms, 24 k-points, 192-point k-mesh for the field's response in a reduced basis): 39 min on 16 vCPUs (AMD EPYC).", "r²SCAN single point with Berry-phase polarisation, 7 runs (36 atoms, 48 k-points): 57 s to 2.8 min each on 16 vCPUs, summing to 12 min.", "Together these used 14 vCPU-hours."]}}